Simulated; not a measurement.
{"formula": "Ti3AlN", "space_group": "Pm-3m", "property": "surface energy and work function", "of": {"face": "(1 1 1)", "termination": "half a plane of N, with Ti3Al at 1.19 Å beneath it as cut"}, "method": {"name": "r²SCAN on a slab", "program": "dft", "known_error": "In our r²SCAN tests, work functions were 0.2 eV too low on average and up to 0.7 (37 faces of 16 crystals), and five elements' mean surface energies within 21% of measurement; compounds' are untested."}, "notes": ["The surface stress is rough: in our test on one face of a metal, it went from 0.8 to 1.9 N/m with the mesh and the thickness.", "The cut leaves half of one plane on each side, and a face that ends in a whole plane can have very different values.", "The cut breaks 20.5 Ti–Al (2.91 Å), 20.5 Ti–Ti (2.91 Å) and 10.2 Ti–N (2.06 Å) bonds per nm², for the two new faces together.", "The slab is bare and stoichiometric. A learned potential (PET-OMat) chose its cut and starting positions, from which r²SCAN relaxed it, with its middle held. A reconstruction may have been missed, and no other thickness was tried.", "The remaining notes are on the crystal's structure and ground state.", "A real form can lie above another if it is made at high pressure or temperature. DFT can also misrank two forms, as r²SCAN puts rutile above anatase, and hcp Co above bcc."], "values": {"surface_energy_J_per_m2": 2.29, "work_function_eV": 4.65, "tensile_surface_stress_averaged_over_directions_N_per_m": 1.0, "outer_atoms_move_out_from_slab_middle_A": {"N": -0.29}}, "structure": {"cell": {"a": 4.111}, "sites": [["Ti", "3c", 0, 0.5, 0.5], ["Al", "1a", 0, 0, 0], ["N", "1b", 0.5, 0.5, 0.5]], "relaxed_in": "r²SCAN", "starting_structure": "a calculated one from the Materials Project", "slab": {"atoms": 60, "thickness_A": 14.2, "surface_cell": {"a": 5.81, "b": 10.07, "gamma": 90.0}}}, "ground_state": {"method": "r²SCAN", "program": "dft", "energy_above_hull_meV_per_atom": 55, "magnetic_order": "none"}, "notes_on_the_results": {"notes": ["Another cut of this face gives 2.25 J/m², as the mean of its two sides.", "The remaining notes are on the crystal's structure and ground state.", "The crystal lies 55 meV per atom above another structure of this formula, one built by analogy with a form of Hf₃AlN, in space group Cmcm."]}, "run_times": {"this_property": ["The learned potential PET-OMat, screening and relaxations of candidate slabs, 3 runs (at most 112 atoms): from 24 s (1 face) to 2.9 min (7 faces) on 16 vCPUs, summing to 4.5 min.", "r²SCAN relaxation in a fixed cell, 5 runs (cell with vacuum): from 38 s (20 atoms, 81 k-points, 6 steps) to 12 min (60 atoms, 28 k-points, 6 steps) on 16 vCPUs, summing to 18 min.", "r²SCAN single point, 6 runs: from 11 s (20 atoms, 196 k-points, cell with vacuum) to 96 s (60 atoms, 60 k-points, cell with vacuum) on 16 vCPUs (AMD EPYC), summing to 3.8 min.", "r²SCAN single point, 3 runs (5 atoms): from 8 s (3,136 k-points) to 17 s (2,800 k-points) on 4 vCPUs (AMD EPYC), summing to 41 s.", "Together these used 7.1 vCPU-hours.", "These runs were for 5 cuts of its faces together."]}}